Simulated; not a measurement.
{"material": "amorphous SiO₂/largely crystalline HfO₂ with an oxide layer of 75% Ce and 25% Al", "family": "dipole layers between amorphous silica and largely crystalline hafnia", "design": {"dopant": "Al", "codopant": "Ce", "share": 75}, "added_cations_1e14_per_cm2": {"Al": 1.81, "Ce": 5.44}, "method": "Learned potentials made this structure. NEP89 quenched the two films, and PET-MAD relaxed them, and then, with every mass set to 25 u, melted the middle of the stack at 5000 K, held it at 3200 K for 4.5 ps, cooled it to 1400 K in 9 ps and then to 100 K, and relaxed it. r²SCAN at 500 eV (PAW, Γ point, dipole correction) then relaxed it for up to 12 steps, towards 0.12 eV/Å. Atoms tagged 0 stayed where the potentials put them, and those tagged 2 moved as one body. The undoped stacks' and crystalline oxides' values were calculated beforehand in the DFT code, with the same PAW files. A threshold shift is the vacuum step of a blank, which is the same stack with a layer of HfO₂, less this stack's.", "check_against_measurements": "This method missed its check: for six elements, differences between mean shifts were 0.32 V off, where 0.25 was allowed and predicting no change gives 0.44. That supports a large change's direction, and not its size. The other quantities are unchecked. Measured with Al alone, in other stacks: +40 mV for each 10¹⁴/cm² (Suarez-Segovia et al., IEEE Electron Device Letters), and +0.12 V for 0.56 nm of its oxide (Zheng et al., IEEE Transactions on Electron Devices, 2022). No measured shift was compared for Ce.", "limits": "There is no silicon channel, gate metal or fixed charge, and the layer was put at the interface by hand. The potentials have no explicit long-range electrostatics. PET-MAD's energies favour large dipoles more than r²SCAN's do, so it probably exaggerates differences between layers. The slab's free faces can set its gap. The melt's height is fixed by an assumed volume for each oxide, which the added thickness mostly repeats.", "note": "This is one small glass. Its step scatters from glass to glass by 0.6 to 1.2 V, depending on the layer, so only the mean of many is a prediction. A state's shares are as the DFT code divides it among the atoms, and another division would give other shares.", "zero_of_the_shifts": "The blank only adds HfO₂ to HfO₂, which should shift nothing, yet its vacuum step lies 0.26 ± 0.05 V from that of the stack with no layer, for an unknown cause. So the zero of these shifts is unsure by about that much, and those from the blank were mostly more negative than the measured ones.", "threshold_shift_of_all_cells_V": {"mean": -0.369, "standard_error": 0.062, "cells": 121, "mean_from_the_stack_with_no_layer": -0.102}, "r2SCAN": {"vacuum_step_hafnia_less_silica_eV": -0.21, "slab_gap_eV": 0.59, "highest_filled_state_shares": {"O": 0.95, "Si": 0.0, "Hf": 0.05, "Ce": 0.0, "Al": 0.0}, "lowest_empty_state_shares": {"O": 0.04, "Si": 0.0, "Hf": 0.0, "Ce": 0.96, "Al": 0.0}, "threshold_shift_V": -1.361, "largest_force_left_eV_per_angstrom": 0.058, "dopants": {"Al": {"effective_coordination_number": 3.96, "oxygen_bond_angstrom": 1.761, "share_of_its_oxygens_on_Si": 0.62, "share_of_its_oxygens_on_Hf": 0.38}, "Ce": {"effective_coordination_number": 4.32, "oxygen_bond_angstrom": 2.188, "share_of_its_oxygens_on_Si": 0.59, "share_of_its_oxygens_on_Hf": 0.41}}, "Si_O_Si_bridges": 36, "oxygens_on_one_Si": 24, "O_O_bonds": 0}, "structure_from_the_learned_potentials": {"cell_angstrom": [10.5, 10.5, 29.0], "elements": "O Si Si O O Si Si O O Si O O O O O O Si Si O O O O O Si O O O O O Si O O Si Si Si O O O O O Si O Si O O Si O Si O O O O O O Si Si Si O Si O Si O O O O O Si Si Si O O O O O O O Hf O O Hf Hf O Hf O Hf O O Hf O O O Hf O O Hf O Hf O O Hf O O O O Hf O O O Hf Hf O O O Hf O Hf O Hf O O O Hf O Hf O Hf O O O Hf O O Hf O O Hf O Hf O O O Hf O O O Ce O O Ce O Ce O O O Al O O O O O Al Ce Ce O Ce O O", "tags": "01110110100100100000110011110000010110001101001101000110001101001101100012212112121121211212222111121122221221122221211121122112121112212211212211111111111111111111111", "positions_angstrom": [[3.617, 1.126, 7.238], [9.114, 9.265, 14.865], [9.845, 2.355, 11.261], [7.432, 0.712, 9.764], [2.63, 7.328, 5.411], [7.043, 6.08, 11.768], [3.115, 1.592, 11.319], [6.095, 4.151, 5.648], [6.749, 1.892, 12.331], [1.507, 3.139, 6.034], [9.418, 0.23, 5.865], [2.204, 8.291, 9.939], [2.141, 4.634, 5.795], [0.182, 6.115, 5.857], [5.985, 3.07, 10.078], [10.441, 2.784, 5.701], [6.279, 2.517, 5.838], [1.749, 6.162, 6.187], [7.219, 9.412, 6.716], [8.988, 1.961, 7.788], [2.948, 6.306, 11.6], [9.83, 1.5, 12.626], [2.459, 2.173, 5.137], [8.832, 9.543, 6.817], [1.865, 0.833, 12.022], [4.57, 8.318, 10.935], [8.504, 6.206, 11.036], [0.508, 5.585, 10.231], [9.32, 8.074, 6.421], [2.61, 7.685, 8.506], [4.846, 8.746, 6.178], [6.202, 2.205, 7.437], [6.778, 5.261, 6.638], [3.744, 1.482, 15.561], [9.443, 6.507, 6.793], [10.054, 1.207, 10.076], [0.626, 3.325, 11.485], [1.699, 2.822, 7.629], [9.465, 6.393, 8.424], [7.808, 2.2, 5.386], [9.072, 3.895, 15.788], [6.04, 6.267, 10.46], [3.26, 8.761, 5.954], [10.248, 8.046, 10.5], [5.09, 1.649, 5.122], [9.194, 1.832, 6.163], [2.763, 1.769, 9.736], [3.02, 7.887, 11.33], [9.324, 9.931, 8.316], [3.561, 0.357, 16.7], [3.969, 6.852, 8.82], [2.619, 8.9, 7.432], [6.53, 4.688, 8.138], [2.496, 8.832, 12.504], [6.998, 3.152, 11.372], [3.077, 2.262, 8.265], [6.088, 8.315, 7.084], [6.265, 6.781, 6.594], [9.735, 6.597, 10.047], [4.318, 0.554, 11.59], [3.602, 1.123, 5.607], [9.592, 2.245, 19.696], [8.343, 5.433, 6.294], [1.749, 6.509, 7.794], [8.54, 3.197, 10.836], [5.173, 2.22, 15.543], [5.746, 3.326, 8.515], [8.828, 0.843, 9.008], [5.207, 7.402, 9.754], [5.972, 8.356, 8.717], [3.092, 10.142, 5.104], [4.138, 3.494, 8.365], [1.601, 2.68, 20.138], [0.28, 7.888, 21.872], [0.329, 9.64, 23.827], [6.712, 9.537, 20.173], [1.695, 9.638, 22.352], [5.062, 9.383, 13.538], [1.466, 8.232, 17.843], [6.944, 2.631, 22.371], [0.443, 8.057, 19.639], [5.532, 0.886, 21.882], [5.916, 3.988, 15.995], [6.633, 9.261, 16.316], [9.535, 4.382, 23.463], [10.328, 9.287, 13.805], [8.387, 9.636, 23.892], [7.814, 5.951, 18.485], [9.438, 7.207, 18.522], [8.055, 4.381, 22.084], [6.843, 4.211, 17.766], [6.943, 6.132, 22.37], [3.13, 9.636, 23.887], [8.389, 6.135, 23.892], [1.694, 2.637, 22.35], [4.038, 2.0, 19.004], [5.509, 7.866, 19.762], [6.768, 4.532, 12.179], [3.251, 0.935, 14.135], [6.947, 9.633, 22.366], [4.427, 9.653, 19.163], [8.998, 5.252, 16.736], [5.573, 2.631, 23.843], [5.528, 4.381, 21.884], [1.693, 6.138, 22.352], [2.81, 7.888, 22.068], [6.767, 6.261, 20.229], [8.058, 7.883, 22.079], [9.534, 7.884, 23.462], [2.654, 2.935, 17.917], [4.135, 4.306, 17.271], [5.529, 7.877, 21.884], [8.388, 2.631, 23.896], [9.536, 0.885, 23.461], [5.574, 6.13, 23.843], [3.886, 6.237, 16.753], [0.278, 4.387, 21.871], [3.32, 9.12, 17.595], [10.393, 4.062, 14.883], [3.962, 7.186, 18.548], [0.331, 2.637, 23.828], [7.932, 2.739, 18.764], [1.616, 9.652, 20.236], [4.277, 4.385, 23.465], [5.573, 9.634, 23.834], [0.326, 4.293, 19.784], [6.65, 7.563, 18.122], [2.812, 0.886, 22.066], [6.712, 2.519, 20.282], [4.277, 7.884, 23.465], [1.118, 6.169, 20.195], [9.212, 2.609, 16.854], [0.491, 0.838, 19.732], [2.808, 4.39, 22.068], [0.33, 6.135, 23.829], [5.488, 0.911, 19.713], [0.283, 0.891, 21.87], [4.278, 0.884, 23.463], [8.894, 4.576, 19.434], [4.182, 8.186, 16.059], [8.06, 0.884, 22.076], [6.057, 8.17, 14.679], [3.131, 2.637, 23.879], [3.131, 6.138, 23.884], [9.733, 9.8, 19.231], [0.067, 9.731, 11.764], [1.041, 1.301, 17.824], [7.648, 3.765, 15.068], [1.224, 2.528, 13.738], [6.69, 7.039, 13.003], [2.216, 4.585, 10.576], [9.25, 10.361, 16.141], [5.498, 5.945, 15.539], [9.239, 7.882, 15.737], [3.576, 10.158, 13.003], [3.213, 3.097, 11.931], [8.466, 9.526, 11.543], [2.161, 6.179, 15.805], [2.635, 2.653, 15.9], [1.282, 4.428, 18.033], [10.315, 1.228, 16.531], [0.287, 6.547, 16.493], [6.708, 10.356, 11.821], [7.69, 9.337, 14.088], [7.883, 9.455, 17.847], [6.945, 1.021, 18.235], [0.578, 1.225, 14.998]]}, "structure_after_r2SCAN": {"cell_angstrom": [10.5, 10.5, 29.0], "elements": "O Si Si O O Si Si O O Si O O O O O O Si Si O O O O O Si O O O O O Si O O Si Si Si O O O O O Si O Si O O Si O Si O O O O O O Si Si Si O Si O Si O O O O O Si Si Si O O O O O O O Hf O O Hf Hf O Hf O Hf O O Hf O O O Hf O O Hf O Hf O O Hf O O O O Hf O O O Hf Hf O O O Hf O Hf O Hf O O O Hf O Hf O Hf O O O Hf O O Hf O O Hf O Hf O O O Hf O O O Ce O O Ce O Ce O O O Al O O O O O Al Ce Ce O Ce O O", "tags": "01110110100100100000110011110000010110001101001101000110001101001101100012212112121121211212222111121122221221122221211121122112121112212211212211111111111111111111111", "positions_angstrom": [[3.617, 1.126, 7.238], [9.171, 8.997, 14.821], [9.858, 2.289, 11.291], [7.483, 0.716, 9.819], [2.63, 7.328, 5.411], [7.051, 6.0, 11.724], [3.16, 1.505, 11.305], [6.095, 4.151, 5.648], [6.724, 1.845, 12.348], [1.507, 3.139, 6.034], [9.418, 0.23, 5.865], [2.224, 8.286, 9.947], [2.141, 4.634, 5.795], [0.182, 6.115, 5.857], [5.995, 3.025, 10.065], [10.441, 2.784, 5.701], [6.279, 2.517, 5.838], [1.749, 6.162, 6.187], [7.219, 9.412, 6.716], [8.988, 1.961, 7.788], [2.905, 6.233, 11.566], [9.826, 1.395, 12.625], [2.459, 2.173, 5.137], [8.832, 9.543, 6.817], [1.88, 0.769, 11.96], [4.583, 8.232, 10.958], [8.524, 6.103, 11.019], [0.498, 5.441, 10.168], [9.32, 8.074, 6.421], [2.61, 7.685, 8.506], [4.846, 8.746, 6.178], [6.202, 2.205, 7.437], [6.778, 5.261, 6.638], [3.781, 1.214, 15.536], [9.443, 6.507, 6.793], [10.099, 1.205, 10.058], [0.643, 3.261, 11.538], [1.699, 2.822, 7.629], [9.465, 6.393, 8.424], [7.808, 2.2, 5.386], [9.119, 3.594, 15.753], [6.077, 6.232, 10.404], [3.26, 8.761, 5.954], [10.32, 7.91, 10.517], [5.09, 1.649, 5.122], [9.194, 1.832, 6.163], [2.783, 1.758, 9.733], [3.028, 7.816, 11.319], [9.324, 9.931, 8.316], [3.579, 0.019, 16.587], [3.969, 6.852, 8.82], [2.619, 8.9, 7.432], [6.53, 4.688, 8.138], [2.526, 8.746, 12.51], [6.995, 3.081, 11.368], [3.077, 2.262, 8.265], [6.088, 8.315, 7.084], [6.265, 6.781, 6.594], [9.75, 6.503, 10.038], [4.349, 0.449, 11.547], [3.602, 1.123, 5.607], [9.686, 1.92, 19.611], [8.343, 5.433, 6.294], [1.749, 6.509, 7.794], [8.555, 3.139, 10.887], [5.226, 1.916, 15.527], [5.746, 3.326, 8.515], [8.85, 0.844, 9.016], [5.222, 7.374, 9.738], [5.972, 8.356, 8.717], [3.092, 10.142, 5.104], [4.138, 3.494, 8.365], [1.701, 2.37, 20.037], [0.363, 7.554, 21.797], [0.412, 9.305, 23.752], [6.799, 9.194, 20.089], [1.778, 9.304, 22.277], [5.137, 9.278, 13.536], [1.521, 7.863, 17.744], [7.026, 2.297, 22.295], [0.518, 7.719, 19.572], [5.615, 0.552, 21.807], [5.972, 3.692, 15.959], [6.716, 8.997, 16.279], [9.618, 4.048, 23.387], [10.376, 9.108, 13.751], [8.47, 9.301, 23.817], [7.875, 5.63, 18.436], [9.492, 6.91, 18.457], [8.138, 4.047, 22.009], [6.912, 3.888, 17.712], [7.026, 5.798, 22.295], [3.213, 9.302, 23.811], [8.472, 5.801, 23.817], [1.777, 2.303, 22.274], [4.139, 1.664, 18.914], [5.573, 7.537, 19.691], [6.737, 4.47, 12.146], [3.283, 0.792, 14.066], [7.03, 9.299, 22.291], [4.539, 9.339, 19.055], [9.055, 4.948, 16.695], [5.656, 2.297, 23.768], [5.611, 4.047, 21.809], [1.776, 5.804, 22.277], [2.892, 7.554, 21.993], [6.833, 5.941, 20.156], [8.141, 7.549, 22.004], [9.616, 7.55, 23.387], [2.725, 2.653, 17.919], [4.191, 4.025, 17.229], [5.612, 7.543, 21.808], [8.471, 2.297, 23.82], [9.618, 0.55, 23.386], [5.657, 5.796, 23.768], [3.934, 5.935, 16.66], [0.361, 4.052, 21.796], [3.367, 8.811, 17.547], [10.445, 3.819, 14.854], [4.027, 6.887, 18.453], [0.414, 2.303, 23.753], [8.014, 2.418, 18.71], [1.72, 9.309, 20.134], [4.36, 4.051, 23.389], [5.656, 9.3, 23.758], [0.387, 3.968, 19.72], [6.714, 7.24, 18.046], [2.895, 0.551, 21.991], [6.793, 2.195, 20.21], [4.36, 7.55, 23.389], [1.196, 5.84, 20.111], [9.291, 2.294, 16.785], [0.581, 0.505, 19.674], [2.891, 4.056, 21.993], [0.412, 5.801, 23.754], [5.583, 0.587, 19.65], [0.366, 0.557, 21.795], [4.361, 0.55, 23.388], [8.96, 4.255, 19.374], [4.245, 7.9, 15.978], [8.143, 0.55, 22.0], [6.067, 7.988, 14.674], [3.214, 2.302, 23.804], [3.214, 5.804, 23.808], [9.817, 9.481, 19.204], [0.121, 9.65, 11.744], [1.127, 0.962, 17.763], [7.705, 3.462, 15.018], [1.287, 2.334, 13.768], [6.7, 6.949, 12.957], [2.205, 4.477, 10.608], [9.362, 10.014, 16.148], [5.553, 5.63, 15.485], [9.308, 7.543, 15.567], [3.67, 10.023, 12.963], [3.266, 3.012, 11.923], [8.537, 9.438, 11.491], [2.216, 5.847, 15.682], [2.675, 2.376, 15.901], [1.313, 4.123, 17.954], [10.398, 0.91, 16.488], [0.341, 6.226, 16.409], [6.81, 10.292, 11.922], [7.748, 9.172, 14.052], [7.965, 9.12, 17.864], [7.05, 0.688, 18.186], [0.632, 0.956, 14.94]]}, "run_times": ["melt and quench of 2 cells with the learned potential PET-MAD, 64 runs (167 atoms): 2,063 to 5,557 s each on 4 vCPUs (AMD EPYC, Intel Xeon).", "r²SCAN relaxation, 128 runs (167 atoms): 404 to 10,695 s each on 16 vCPUs (AMD EPYC, Intel Xeon).", "HSE06 single point, 3 runs (167 atoms): 471 to 1,102 s each on 16 vCPUs (AMD EPYC, Intel Xeon)."]}